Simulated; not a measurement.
{"formula": "C10H8CaCuO11", "space_group": "C2/c", "property": "orbital make-up of the electronic states", "method": {"name": "r²SCAN+rVV10, with Löwdin's projections of the states", "program": "our DFT code", "known_error": "In our tests on 61 crystals, our DFT code and VASP agreed within 0.05 eV on a centre and 1 point on a share nine times in ten, but another choice of orbitals often changes a share by 10 to 60% of itself, and typically moves a centre by 0.1 eV, or by 0.3 for an early metal's d and 0.7 for a metal's p."}, "notes": ["Our DFT code projects the states on free atoms' orbitals, made orthogonal by Löwdin's method, and our own script averages over energy, so counts and shares are approximate.", "A shell's centre is the mean energy of the middle 80% of its filled states, over all its element's atoms, and its marks are the means around their 10% and 90% points. Its count includes its share of the bonds, so a formally empty shell has one too.", "Energies are from the valence-band top, and states are counted down to −12 eV. A shell may have gaps between its marks, so its centre is a mean and needn't be a level. Weight in a distant band can pull a mark far out, and the centre too.", "The shares of the highest filled and the lowest empty state are means over any states that are degenerate with them. Those within 0.3 eV can differ, since a flatter band nearby can outweigh that state.", "The rest of the states lies in shells that aren't named, such as most elements' outer s, or in no orbital, as between the atoms. Most metals' empty p shells aren't projected on, so their neighbours' counts and shares take in part of that weight.", "The empty d shell of Ca is projected on for the shares, and not for the counts.", "The d shell of Ca is wide enough to take in part of the neighbours' states, so its weight in the filled states can be too high.", "The remaining notes are on the crystal's structure and ground state.", "r²SCAN binds monovalent Cu in oxides too weakly against divalent Cu and the metal, by about 0.1 eV for each Cu atom in our test against measurement. So it makes Cu₂O unstable against CuO and Cu, though the real one is stable.", "Without a U, the gap in r²SCAN+rVV10 of a compound with moments on an open d shell can be several times too narrow.", "r²SCAN+rVV10 can choose the wrong magnetic order, or give one to a crystal that really has none."], "caution": "Some of these results are doubtful; see the notes after them.", "structure": {"cell": {"a": 13.542, "b": 14.019, "c": 8.889, "beta": 129.51}, "sites": [["Ca", "4e", 0, 0.1038, 0.25], ["Cu", "4e", 0, 0.3903, 0.25], ["H", "8f", -0.0098, 0.4117, 0.6523], ["H", "8f", 0.1004, 0.1348, 0.9723], ["H", "8f", 0.2142, 0.4471, 0.5589], ["H", "8f", 0.2171, 0.3377, 0.5701], ["C", "8f", 0.1393, 0.2885, 0.1828], ["C", "8f", 0.1551, 0.0888, 0.7398], ["C", "8f", 0.1664, 0.1851, 0.9853], ["C", "8f", 0.203, 0.2667, 0.0984], ["C", "8f", 0.2117, 0.1687, 0.8846], ["O", "4e", 0, 0.5485, 0.25], ["O", "8f", 0.0896, 0.3706, 0.1448], ["O", "8f", 0.1325, 0.2254, 0.2768], ["O", "8f", 0.1375, 0.0097, 0.7877], ["O", "8f", 0.124, 0.1083, 0.5776], ["O", "8f", 0.1582, 0.3919, 0.5214]], "relaxed_in": "r²SCAN+rVV10", "starting_structure": "a measured one from the Crystallography Open Database"}, "values": {"filled_shells": {"Cu 3d": {"electrons_per_atom": 9.2, "centre_eV": -1.67, "lower_mark_eV": -4.4, "upper_mark_eV": -0.3}, "H 1s": {"electrons_per_atom": 0.4, "centre_eV": -7.01, "lower_mark_eV": -9.0, "upper_mark_eV": -3.7}, "C 2p": {"electrons_per_atom": 2.4, "centre_eV": -5.43, "lower_mark_eV": -10.3, "upper_mark_eV": -1.2}, "O 2p": {"electrons_per_atom": 4.8, "centre_eV": -3.86, "lower_mark_eV": -7.8, "upper_mark_eV": -1.0}}, "shares_within_0.3_eV_of_the_valence_band_top_percent": {"Cu 3d": 50, "O 2p": 36, "C 2p": 9, "the rest": 4}, "shares_within_0.3_eV_of_the_conduction_band_bottom_percent": {"Cu 3d": 66, "O 2p": 25, "C 2p": 3, "the rest": 5}, "shares_of_the_highest_filled_state_percent": {"Cu 3d": 69, "O 2p": 23, "C 2p": 3, "the rest": 5}, "shares_of_the_lowest_empty_state_percent": {"Cu 3d": 66, "O 2p": 24, "C 2p": 4, "the rest": 5}, "other_spins_edge_below_the_valence_band_top_eV": 0.06, "other_spins_edge_above_the_conduction_band_bottom_eV": 1.21, "top_and_bottom_have_opposite_spins": false}, "ground_state": {"method": "r²SCAN+rVV10", "program": "our DFT code", "energy_above_hull_meV_per_atom": 133, "magnetic_order": "ferromagnetic", "kind_of_order_is_decided_in_this_method": false}, "notes_on_the_results": {"notes": ["What a shell has below the lowest energy that is counted, as in the 2s bands of N, O and F, is left out, so its count can be short. That limit may run through a band here, so the marks and centres of C 2p may depend on it.", "The remaining notes are on the crystal's structure and ground state.", "The crystal's relaxation moved far from the starting structure.", "Its cell's b ends 6% longer than in the measured structure from which it began, which is beyond the usual error.", "The magnetic order is undecided, since the lowest states are too close to rank with confidence.", "The gap depends on the order: in r²SCAN+rVV10 and on the same k-points, another state, with opposed spins and no net moment, has a gap that is 0.07 eV wider."]}, "run_times": {"this_property": ["Our DFT code, r²SCAN+rVV10 single point with density of states, 2 runs (62 atoms, 36 k-points, 392-point k-mesh for the density of states, spin-polarised): 8.1 to 8.3 min each on 16 vCPUs (AMD EPYC).", "Of these, the runs added for the analysis of the shells (methods run: r²SCAN+rVV10) used 2.2 vCPU-hours.", "Of these, the runs added for the analysis of the band edges (methods run: r²SCAN+rVV10) used 2.2 vCPU-hours.", "A calculation may also rest on runs that weren't added for it."]}}